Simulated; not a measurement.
{"formula": "FeCoP2", "space_group": "Pmn2_1", "property": "orbital make-up of the electronic states", "method": {"name": "r²SCAN, with Löwdin's projections of the states", "program": "our DFT code", "known_error": "In our tests on 61 crystals, our DFT code and VASP agreed within 0.05 eV on a centre and 1 point on a share nine times in ten, but another choice of orbitals often changes a share by 10 to 60% of itself, and typically moves a centre by 0.1 eV, or by 0.3 for an early metal's d and 0.7 for a metal's p."}, "notes": ["Our DFT code projects the states on free atoms' orbitals, made orthogonal by Löwdin's method, and our own script averages over energy, so counts and shares are approximate.", "A shell's centre is the mean energy of the middle 80% of its filled states, over all its element's atoms, and its marks are the means around their 10% and 90% points. Its count includes its share of the bonds, so a formally empty shell has one too.", "Energies are from the Fermi level, and states are counted down to −12 eV, or −17 for P 3p. A shell may have gaps between its marks, so its centre is a mean and needn't be a level. Weight in a distant band can pull a mark far out, and the centre too.", "Densities of states are of both spins, and are converged to about 5%, except beside narrow peaks and in dips. Those at the Fermi level are averaged over about 0.1 eV, so beside a steep edge they take in its tail.", "The rest of the states lies in shells that aren't named, such as most elements' outer s, or in no orbital, as between the atoms. Most metals' empty p shells aren't projected on, so their neighbours' counts and shares take in part of that weight.", "The remaining notes are on the crystal's structure and ground state.", "r²SCAN puts the magnetic metals Cr, Fe and Co too low in energy beside many of their compounds, so one that has been made can seem unstable, most of all where that element is among its competing phases."], "structure": {"cell": {"a": 3.211, "b": 4.989, "c": 5.571}, "sites": [["Fe", "2a", 0, 0.2517, 0], ["Co", "2a", 0, 0.7517, 0.0959], ["P", "2a", 0, 0.0599, 0.3746], ["P", "2a", 0, 0.5609, 0.7194]], "relaxed_in": "r²SCAN", "starting_structure": "a calculated one from the Open Quantum Materials Database"}, "values": {"filled_shells": {"Fe 3d": {"electrons_per_atom": 7.1, "centre_eV": -2.17, "lower_mark_eV": -5.2, "upper_mark_eV": -0.6}, "Co 3d": {"electrons_per_atom": 8.0, "centre_eV": -2.56, "lower_mark_eV": -5.2, "upper_mark_eV": -0.9}, "P 3p": {"electrons_per_atom": 3.5, "centre_eV": -5.29, "lower_mark_eV": -8.9, "upper_mark_eV": -2.7}}, "states_at_the_fermi_level_per_eV_per_atom": 0.24, "mean_states_per_eV_per_atom_in_ranges_from_the_fermi_level": {"−1.5 to 0 eV": 0.95, "−0.3 to 0 eV": 0.31, "0 to 0.3 eV": 0.21, "0 to 1.5 eV": 0.44}, "shares_at_the_fermi_level_percent": {"Fe 3d": 50, "Co 3d": 25, "P 3p": 17, "the rest": 8}, "states_at_the_fermi_level_per_eV_per_atom_of_its_element": {"Fe 3d": 0.49, "Co 3d": 0.24, "P 3p": 0.083}}, "ground_state": {"method": "r²SCAN", "program": "our DFT code", "energy_above_hull_meV_per_atom": 1, "magnetic_order": "none"}, "notes_on_the_results": {"notes": ["Within 1.5 eV of the Fermi level the density of states, per eV and atom and averaged over about 0.1 eV, is highest (1.70) at −1.05 eV. It stays above half of that from −1.58 to −0.63 eV, which reaches beyond those 1.5 eV. Within 1.5 eV of the Fermi level it is lowest (0.19) at +0.30 eV."]}, "run_times": {"this_property": ["Our DFT code, r²SCAN single point with density of states (8 atoms, 539 k-points, 3,120-point k-mesh for the density of states): 24 s on 16 vCPUs (AMD EPYC)."]}}